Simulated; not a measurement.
{"formula": "KEuVSe4", "space_group": "P2_1/m", "property": "orbital make-up of the electronic states", "method": {"name": "r²SCAN+rVV10, with Löwdin's projections of the states", "program": "our DFT code", "known_error": "In our tests on 61 crystals, our DFT code and VASP agreed within 0.05 eV on a centre and 1 point on a share nine times in ten, but another choice of orbitals often changes a share by 10 to 60% of itself, and typically moves a centre by 0.1 eV, or by 0.3 for an early metal's d and 0.7 for a metal's p."}, "notes": ["Our DFT code projects the states on free atoms' orbitals, made orthogonal by Löwdin's method, and our own script averages over energy, so counts and shares are approximate.", "A shell's centre is the mean energy of the middle 80% of its filled states, over all its element's atoms, and its marks are the means around their 10% and 90% points. Its count includes its share of the bonds, so a formally empty shell has one too.", "Energies are from the valence-band top, and states are counted down to −12 eV, or −17 for K 3p, Eu 5d, V 3d and Se 4p. A shell may have gaps between its marks, so its centre is a mean and needn't be a level. Weight in a distant band can pull a mark far out, and the centre too.", "The shares of the highest filled and the lowest empty state are means over any states that are degenerate with them. Those within 0.3 eV can differ, since a flatter band nearby can outweigh that state.", "The rest of the states lies in shells that aren't named, such as most elements' outer s, or in no orbital, as between the atoms. Most metals' empty p shells aren't projected on, so their neighbours' counts and shares take in part of that weight.", "The d shell of Eu is wide enough to take in part of the neighbours' states, so its weight in the filled states can be too high.", "These states are calculated without spin–orbit coupling, which would split Eu 4f and Se 4p.", "The remaining notes are on the crystal's structure and ground state.", "r²SCAN can make the volume of a compound of divalent Eu 5% too small.", "r²SCAN puts europium's filled 4f states too high, so the real gap may be much wider than r²SCAN's.", "r²SCAN+rVV10 can choose the wrong magnetic order, or give one to a crystal that really has none."], "caution": "The crystal's structure or ground state is in some doubt; see the notes after the results.", "values": {"filled_shells": {"K 3p": {"electrons_per_atom": 6.0, "centre_eV": -14.29, "lower_mark_eV": -14.4, "upper_mark_eV": -14.0}, "Eu 5d": {"electrons_per_atom": 1.5, "centre_eV": null, "lower_mark_eV": null, "upper_mark_eV": -1.7}, "Eu 4f": {"electrons_per_atom": 6.8, "centre_eV": -0.18, "lower_mark_eV": -0.3, "upper_mark_eV": -0.1}, "V 3d": {"electrons_per_atom": 3.8, "centre_eV": -3.19, "lower_mark_eV": -5.6, "upper_mark_eV": -1.9}, "Se 4p": {"electrons_per_atom": 4.6, "centre_eV": -2.97, "lower_mark_eV": -4.2, "upper_mark_eV": -1.7}}, "shares_within_0.3_eV_of_the_valence_band_top_percent": {"Eu 4f": 95, "V 3d": 3, "Se 4p": 2}, "shares_within_0.3_eV_of_the_conduction_band_bottom_percent": {"V 3d": 60, "Se 4p": 19, "Eu 4f": 14, "Eu 5d": 4, "the rest": 4}, "shares_of_the_highest_filled_state_percent": {"Eu 4f": 83, "Se 4p": 16, "Eu 5d": 1}, "shares_of_the_lowest_empty_state_percent": {"V 3d": 46, "Eu 4f": 40, "Se 4p": 9, "Eu 5d": 2, "the rest": 4}, "other_spins_edge_below_the_valence_band_top_eV": 1.04, "other_spins_edge_above_the_conduction_band_bottom_eV": 0.32, "top_and_bottom_have_opposite_spins": false}, "structure": {"cell": {"a": 6.796, "b": 6.831, "c": 8.933, "beta": 108.05}, "sites": [["K", "2e", 0.2249, 0.25, 0.4306], ["Eu", "2e", 0.2701, 0.25, 0.9528], ["V", "2e", 0.7072, 0.25, 0.8105], ["Se", "2e", 0.8951, 0.25, 0.0698], ["Se", "2e", 0.9098, 0.25, 0.6504], ["Se", "4f", 0.4848, 0.5092, 0.7608]], "relaxed_in": "r²SCAN+rVV10", "starting_structure": "a calculated one from the Open Quantum Materials Database"}, "ground_state": {"method": "r²SCAN+rVV10", "program": "our DFT code", "energy_above_hull_meV_per_atom": 6, "magnetic_order": "ferromagnetic", "kind_of_order_is_decided_in_this_method": false}, "notes_on_the_results": {"notes": ["Part of Eu 5d lies far down, among the s bands, which pull its lower mark down to −13.1 eV, and can pull its centre too, which comes out at −4.72 eV, so neither is given as a value.", "The highest energy at which K 3p holds most of the states is −14.17 eV, and the next band begins 0.25 eV above that.", "The remaining notes are on the crystal's structure and ground state.", "The magnetic order is undecided, since the lowest states are too close to rank with confidence."]}, "run_times": {"this_property": ["Our DFT code, r²SCAN+rVV10 single point with density of states (14 atoms, 150 k-points, 504-point k-mesh for the density of states, spin-polarised): 4.8 min on 16 vCPUs (Intel Xeon)."]}}